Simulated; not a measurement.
{"formula": "Ba2YGaTe5", "space_group": "Cmc2_1", "property": "second-order optical susceptibility", "method": {"name": "r²SCAN perturbation theory to third order, for the electrons at low frequency with the ions held, on the structure from r²SCAN+rVV10", "program": "The DFT code, with our own scripts for the figures over directions", "known_error": "The error of these figures isn't known, since our tests against measurement counted no such run."}, "notes": ["The response has local fields but no excitons, and keeps r²SCAN's own gap, which is about 0.7 eV on its k-mesh, though a mesh can miss the band edges.", "The values leave out spin–orbit coupling.", "The remaining notes are on the crystal's structure and ground state.", "Without spin–orbit coupling, a narrow gap in r²SCAN+rVV10 of a compound of Sb, Te, Hg or Tl can be too wide as well as too narrow.", "With spin–orbit coupling a gap in r²SCAN+rVV10 is usually too narrow, so it needn't be nearer the real one than the gap without."], "structure": {"cell": {"a": 4.467, "b": 20.16, "c": 14.149}, "sites": [["Ba", "4a", 0, 0.1215, 0], ["Ba", "4a", 0, 0.1268, 0.3612], ["Y", "4a", 0, 0.204, 0.6625], ["Ga", "4a", 0, 0.4405, 0.2609], ["Te", "4a", 0, 0.0439, 0.653], ["Te", "4a", 0, 0.2969, 0.0175], ["Te", "4a", 0, 0.3126, 0.3168], ["Te", "4a", 0, 0.3518, 0.6795], ["Te", "4a", 0, 0.4984, 0.9207]], "relaxed_in": "r²SCAN+rVV10", "starting_structure": "a measured one from the Crystallography Open Database"}, "values": {"powder_d_pm_per_V": null, "largest_d_with_pump_and_harmonic_polarised_alike_pm_per_V": null}, "ground_state": {"method": "r²SCAN+rVV10", "program": "dft", "energy_above_hull_meV_per_atom": 0, "magnetic_order": "none"}, "notes_on_the_results": {"notes": ["This run failed a check, so its figures are only in these notes, as calculated, and aren't given as values. In r²SCAN+rVV10 the least direct gap is only 0.70 eV, just under our limit of 0.7 eV, below which a response of third order depends strongly on the gap, and may not be converged.", "d = χ⁽²⁾/2 in pm/V, with x, y and z along a, b and c: d₃₁ = −93.8, d₃₂ = +26.3, d₃₃ = +2.18, and symmetry gives the rest.", "Kurtz and Perry's root mean square over orientations, as for a powder, is 60.4 pm/V. With the pump and its harmonic polarised alike, d reaches 108 pm/V, at θ = 55° from z and φ = 0° from x.", "The electrons' refractive index at low frequency is 2.846 for light polarised along a, 2.653 along b and 2.749 along c. Miller's ratio, the powder's d over the cube of the mean susceptibility of 6.57, is 0.214 pm/V. The run bounds its own numerical error at 0.28 pm/V in an entry of d."]}, "run_times": {"this_property": ["r²SCAN DFPT Raman tensors and χ⁽²⁾ with their ground state (18 atoms, 50 k-points, 300-point k-mesh for the density and further k-points of its own for the field's response): 31 min on 16 vCPUs (AMD EPYC)."]}}